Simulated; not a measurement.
{"formula": "Fe2P2O7", "space_group": "P-1", "property": "refractive index and optical absorption", "method": {"name": "r²SCAN+U by independent particles, moved to HSE06's gap, without excitons, local fields, phonons or spin–orbit coupling", "program": "dft", "known_error": "We have no test on magnets, and in our tests on 54 other crystals with direct gaps over 1.2 eV, it missed the refractive index measured below the gap by 3% on average."}, "notes": ["In a magnet one shift for all transitions is crude, and those within an ion's own shell, which colour many such crystals, are missing.", "The onsets share the error of HSE06's gap. In our tests on 44 magnetic insulators of 3d metals, HSE06 missed the measured gap, mostly an edge of absorption, by 0.7 eV on average, and was usually too wide.", "The remaining notes are on the crystal's structure and ground state.", "In our tests on oxides, the gap in r²SCAN with a U missed measured ones by 0.5 eV on average, and was about as often too wide as too narrow.", "r²SCAN+U can choose the wrong magnetic order, or give one to a crystal that really has none."], "values": {"refractive_index_at_long_wavelengths": 1.73, "electronic_permittivity": 2.98, "refractive_index_at_589_nm": 1.74, "refractive_index_at_589_nm_by_polarisation": {"at 34° from a": 1.73, "at 38° from c": 1.75, "at 25° from b": 1.76}, "birefringence_at_long_wavelengths": 0.03, "birefringence_at_589_nm": 0.033, "abbe_number": 55, "onset_of_direct_absorption_at_1_per_μm_eV": 4.27, "onset_above_band_gap_eV": 0.07, "onset_of_direct_absorption_at_10_per_μm_eV": 6.51, "direct_absorption_at_589_nm_per_μm": 0, "efficiency_of_an_ideal_solar_cell_0.5_μm_thick_by_direct_absorption_percent": 0.0}, "structure": {"cell": {"a": 4.502, "b": 5.254, "c": 5.525, "alpha": 103.67, "beta": 97.92, "gamma": 99.14}, "sites": [["Fe", "2i", 0.4825, 0.3184, 0.6994], ["P", "2i", 0.0915, 0.7843, 0.7868], ["O", "1a", 0, 0, 0], ["O", "2i", 0.2125, 0.3812, 0.3699], ["O", "2i", 0.2761, 0.9355, 0.6356], ["O", "2i", 0.2788, 0.6226, 0.9196]], "relaxed_in": "r²SCAN+U (U = 2.5 eV on Fe)", "starting_structure": "a measured one from the Crystallography Open Database"}, "ground_state": {"method": "r²SCAN+U", "program": "dft", "energy_above_hull_meV_per_atom": 0, "magnetic_order": "antiferromagnetic"}, "notes_on_the_results": {"notes": ["Every transition is moved up by 0.70 eV, which makes the least direct gap 4.24 eV, as in HSE06. The band gap in HSE06 is 4.20 eV, and without phonons nothing is absorbed between the two.", "The transition across r²SCAN+U's least direct gap is forbidden or nearly so: its Kane energy 2|p|²/m is under 0.01 eV. No transition at that point up to 3.0 eV higher has a mean Kane energy of 1 eV.", "Some polarisation reaches 1 per μm at 4.24 eV, and each has done so by 4.72 eV. But they don't all reach it at once until 5.91 eV.", "The remaining notes are on the crystal's structure and ground state.", "The crystal's relaxation began in space group P1 with 11 atoms in the primitive cell, and ended within 0.03 Å of the higher symmetry of space group P-1."]}, "run_times": {"this_property": ["HSE06 single point with band energies (22 atoms, 24 k-points, bands at 9 k-points, spin-polarised): 58 s on 16 vCPUs (AMD EPYC).", "r²SCAN+U single point with independent-particle optics, 2 runs (22 atoms, 180 k-points, spin-polarised): 56 s (1 k-point for the optics, 56 empty bands) and 12 min (78 empty bands) on 16 vCPUs (AMD EPYC).", "Together these used 3.7 vCPU-hours."]}}